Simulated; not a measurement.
{"formula": "CdPdTeO6", "space_group": "P-31c", "property": "refractive index and optical absorption", "method": {"name": "r²SCAN by independent particles, moved to HSE06's gap, without excitons, local fields, phonons or spin–orbit coupling", "program": "dft", "known_error": "In our tests on 54 crystals with direct gaps over 1.2 eV, it missed the refractive index measured below the gap by 3% on average, while Abbe numbers were about a quarter too high, and absorption near the edge was often only half the measured."}, "notes": ["If p, d or f levels of Te form a band edge, spin–orbit coupling mixes them, which can brighten a weak or forbidden transition, though not one that parity forbids.", "If this gap lies between the filled and the empty d levels of Pd, excitations within that shell can absorb light far below it.", "The onsets share the error of HSE06's gap. We have no test on such crystals, and in our tests on nine compounds of Pd, Pt or Ir without moments, none an oxide, fluoride or chloride, HSE06 missed the measured gap by 0.3 eV on average, either way.", "Coordinates of k are in the reciprocal axes of the conventional cell.", "The remaining notes are on the crystal's structure and ground state.", "The gap of an oxide of Zn, Cd, In or tetravalent Sn in r²SCAN is often half the real one."], "structure": {"cell": {"a": 5.164, "c": 9.677}, "sites": [["Cd", "2b", 0, 0, 0], ["Pd", "2c", "1/3", "2/3", 0.25], ["Te", "2d", "2/3", "1/3", 0.25], ["O", "12i", 0.0084, 0.3677, 0.6393]], "relaxed_in": "r²SCAN", "starting_structure": "a calculated one from the Alexandria database"}, "values": {"refractive_index_at_long_wavelengths": 2.27, "electronic_permittivity": 5.15, "refractive_index_at_589_nm": 2.39, "refractive_index_at_589_nm_by_polarisation": {"across c": 2.48, "along c": 2.19}, "birefringence_at_long_wavelengths": 0.239, "birefringence_at_589_nm": 0.291, "abbe_number": 13, "onset_of_direct_absorption_at_1_per_μm_eV": 3.41, "onset_above_band_gap_eV": 0.07, "onset_of_direct_absorption_at_10_per_μm_eV": 3.6, "direct_absorption_at_589_nm_per_μm": 0, "efficiency_of_an_ideal_solar_cell_0.5_μm_thick_by_direct_absorption_percent": 1.6}, "ground_state": {"method": "r²SCAN", "program": "dft", "energy_above_hull_meV_per_atom": 0, "magnetic_order": "none"}, "notes_on_the_results": {"notes": ["Every transition is moved up by 1.32 eV, which makes the least direct gap 3.38 eV, as in HSE06. The band gap in HSE06 is 3.33 eV, and without phonons nothing is absorbed between the two.", "The transition across r²SCAN's least direct gap, at a point near k = (0.46, −0.23, 0.49), is weak: its Kane energy 2|p|²/m is 0.04 eV, as a mean over polarisations (0.04 across c and 0.06 along c). The first transition at that point whose mean Kane energy is 1 eV or more lies 2.69 eV higher.", "The polarisations' onsets lie close together: their spread, from where one reaches 1 per μm to where all do, is 0.04 eV.", "Up to 10 eV, the mean ε₂, smoothed by 0.1 eV, has peaks of 5.9 at 5.0 eV and 8.2 at 6.2 eV."]}, "run_times": {"this_property": ["HSE06 single point with band energies (18 atoms, 48 k-points, bands at 5 k-points): 25 s on 16 vCPUs (AMD EPYC).", "r²SCAN single point with independent-particle optics (18 atoms, 75 k-points, 151 bands, k·p interpolation between the k-points): 93 s on 4 vCPUs (Intel Xeon).", "r²SCAN single point with independent-particle optics (18 atoms, 75 k-points, 1 k-point for the optics, 36 empty bands): 24 s on 4 vCPUs (Intel Xeon).", "Together these used 14 vCPU-minutes."]}}